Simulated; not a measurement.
{"formula": "VPd14Pt", "space_group": "P4/mmm", "property": "orbital make-up of the electronic states", "method": {"name": "r²SCAN, with Löwdin's projections of the states", "program": "our DFT code", "known_error": "In our tests on 61 crystals, our DFT code and VASP agreed within 0.05 eV on a centre and 1 point on a share nine times in ten, but another choice of orbitals often changes a share by 10 to 60% of itself, and typically moves a centre by 0.1 eV, or by 0.3 for an early metal's d and 0.7 for a metal's p."}, "notes": ["Our DFT code projects the states on free atoms' orbitals, made orthogonal by Löwdin's method, and our own script averages over energy, so counts and shares are approximate.", "A shell's centre is the mean energy of the middle 80% of its filled states, over all its element's atoms, and its marks are the means around their 10% and 90% points. Its count includes its share of the bonds, so a formally empty shell has one too.", "Energies are from the Fermi level, and states are counted down to −12 eV, or −17 for V 3d. A shell may have gaps between its marks, so its centre is a mean and needn't be a level. Weight in a distant band can pull a mark far out, and the centre too.", "Densities of states are of both spins, and are converged to about 5%, except beside narrow peaks and in dips. Those at the Fermi level are averaged over about 0.1 eV, so beside a steep edge they take in its tail.", "The rest of the states lies in shells that aren't named, such as most elements' outer s, or in no orbital, as between the atoms. Most metals' empty p shells aren't projected on, so their neighbours' counts and shares take in part of that weight.", "These states are calculated without spin–orbit coupling, which would split Pt 5d.", "The remaining notes are on the crystal's structure and ground state.", "r²SCAN can give a metal moments that are too large, or that the real one lacks, and can choose the wrong order."], "structure": {"cell": {"a": 5.52, "c": 7.8}, "sites": [["V", "1a", 0, 0, 0], ["Pd", "1b", 0, 0, 0.5], ["Pd", "1d", 0.5, 0.5, 0.5], ["Pd", "2e", 0, 0.5, 0.5], ["Pd", "2f", 0, 0.5, 0], ["Pd", "8r", 0.2471, 0.2471, 0.245], ["Pt", "1c", 0.5, 0.5, 0]], "relaxed_in": "r²SCAN", "starting_structure": "a calculated one from the Alexandria database"}, "values": {"filled_shells": {"V 3d": {"electrons_per_atom": 3.6, "centre_eV": -2.05, "lower_mark_eV": -4.6, "upper_mark_eV": -0.3}, "Pd 4d": {"electrons_per_atom": 9.3, "centre_eV": -2.68, "lower_mark_eV": -4.8, "upper_mark_eV": -0.6}, "Pt 5d": {"electrons_per_atom": 8.9, "centre_eV": -3.1, "lower_mark_eV": -5.2, "upper_mark_eV": -0.5}}, "states_at_the_fermi_level_per_eV_per_atom": 1.22, "mean_states_per_eV_per_atom_in_ranges_from_the_fermi_level": {"−1.5 to 0 eV": 1.63, "−0.3 to 0 eV": 1.61, "0 to 0.3 eV": 0.93, "0 to 1.5 eV": 0.55}, "shares_at_the_fermi_level_percent": {"Pd 4d": 81, "V 3d": 7, "Pt 5d": 7, "the rest": 6}, "states_at_the_fermi_level_per_eV_per_atom_of_its_element": {"V 3d": 1.33, "Pd 4d": 1.13, "Pt 5d": 1.3}}, "ground_state": {"method": "r²SCAN", "program": "our DFT code", "energy_above_hull_meV_per_atom": 16, "magnetic_order": "ferrimagnetic"}, "notes_on_the_results": {"notes": ["Within 1.5 eV of the Fermi level the density of states, per eV and atom and averaged over about 0.1 eV, is highest (1.85) at the lower end of that range. Within 1.5 eV of the Fermi level it is lowest (0.30) at +1.40 eV."]}, "run_times": {"this_property": ["Our DFT code, r²SCAN single point with density of states (16 atoms, 245 k-points, 1,296-point k-mesh for the density of states, spin-polarised): 1.7 min on 16 vCPUs (Intel Xeon)."]}}